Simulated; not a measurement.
{"formula": "Mg3ZnO4", "space_group": "Cm", "property": "electric field gradients and quadrupole couplings", "method": {"name": "r²SCAN", "program": "dft", "known_error": "In our tests on 74 crystals, 83 quadrupole couplings of various elements lay typically 10% from the measured ones, and within 25% four times in five, though small ones can be far off."}, "notes": ["The gradients are for atoms at rest. Vzz is the tensor's principal value of largest size. A coupling is the size of eQVzz/h, for the isotope's tabulated quadrupole moment Q (Stone, IAEA, INDC(NDS)-0833, 2021). A site's number counts its element's sites in the structure's order.", "The remaining notes are on the crystal's structure and ground state.", "The gap in r²SCAN is typically 20 to 30% too narrow, by our tests."], "caution": "Some of these results are doubtful; see the notes after them.", "values": {"sites": {"Mg1": {"Vzz_1e21_V_per_m2": 0.77, "asymmetry": 0.17, "isotope": "25Mg", "quadrupole_coupling_size_MHz": 3.69, "highest_NQR_line_MHz": 1.1}, "Mg2": {"Vzz_1e21_V_per_m2": 0.38, "asymmetry": 0.61, "isotope": "25Mg", "quadrupole_coupling_size_MHz": 1.81, "highest_NQR_line_MHz": 0.509}, "Mg3": {"Vzz_1e21_V_per_m2": 0.61, "asymmetry": 0.26, "isotope": "25Mg", "quadrupole_coupling_size_MHz": 2.95, "highest_NQR_line_MHz": 0.873}, "Zn": {"Vzz_1e21_V_per_m2": 0.95, "asymmetry": 0.69, "Vzz_axis": "towards a neighbouring O", "isotope": "67Zn", "quadrupole_coupling_size_MHz": 2.81, "highest_NQR_line_MHz": 0.781}, "O1": {"Vzz_1e21_V_per_m2": -0.3, "asymmetry": 0.78, "isotope": "17O", "quadrupole_coupling_size_MHz": 0.187, "highest_NQR_line_MHz": 0.051}, "O2": {"Vzz_1e21_V_per_m2": 3.64, "asymmetry": 0.97, "isotope": "17O", "quadrupole_coupling_size_MHz": 2.25, "highest_NQR_line_MHz": 0.599}, "O3": {"Vzz_1e21_V_per_m2": 3.28, "asymmetry": 0.03, "isotope": "17O", "quadrupole_coupling_size_MHz": 2.03, "highest_NQR_line_MHz": 0.609}, "O4": {"Vzz_1e21_V_per_m2": 3.68, "asymmetry": 0.0, "isotope": "17O", "quadrupole_coupling_size_MHz": 2.28, "highest_NQR_line_MHz": 0.683}}}, "structure": {"cell": {"a": 11.656, "b": 3.274, "c": 5.655, "beta": 119}, "sites": [["Mg", "2a", 0, 0, 0], ["Mg", "2a", 0.2488, 0, 0.915], ["Mg", "2a", 0.498, 0, 0.5028], ["Zn", "2a", 0.7461, 0, 0.4172], ["O", "2a", 0.0554, 0, 0.723], ["O", "2a", 0.3032, 0, 0.3046], ["O", "2a", 0.5503, 0, 0.2197], ["O", "2a", 0.8053, 0, 0.8086]], "relaxed_in": "r²SCAN", "starting_structure": "an ordered model of a disordered alloy, made by putting other elements into a structure from the Materials Project or the Crystallography Open Database and relaxing it with the learned potential PET-OMat"}, "ground_state": {"method": "r²SCAN", "program": "dft", "energy_above_hull_meV_per_atom": 82, "magnetic_order": "none"}, "notes_on_the_results": {"notes": ["Where the asymmetry is near 1, Vzz's sign and axis say little.", "The remaining notes are on the crystal's structure and ground state.", "Another structure of this formula, one from the Materials Project in space group Pm-3m, lies 60 meV per atom below the crystal."]}, "run_times": {"this_property": ["r²SCAN single point with electric field gradients (8 atoms, 384 k-points): 14 s on 4 vCPUs (AMD EPYC)."]}}